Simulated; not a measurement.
{"formula": "Y5InGe2", "space_group": "I4/mcm", "property": "relaxed structure and formation energy", "method": {"name": "r²SCAN", "program": "dft", "known_error": "On alloys and other crystals with few anions or none in our tests, it missed measured formation enthalpies by 0.05 eV per atom and volumes by 1.5% on average. Its competing phases and elements may have used any of our builds. Put on one zero, their energies agreed within 0.13 meV per atom in nine of ten, but about one magnetic run in fifty ended in another state."}, "notes": ["A learned potential took the relaxation's first steps, and DFT finished it. No distortion of lower symmetry was looked for, except any that an order of spins or orbitals brings, so the crystal may be unstable against one.", "The hull is built from a list of measured and predicted phases of these elements, in the same method. Most of those were relaxed by a learned potential and then loosely by DFT, which in a few left the potential's cell as it was.", "In our tests the cohesive energies of 22 transition metals missed by 0.4 eV per atom on average, and a compound carries its elements' errors in proportion.", "The states at the Fermi level are averaged over about 0.1 eV.", "A label such as Y1 counts that element's sites, in the structure's order.", "The formation energy is relative to hcp Y (ferromagnetic in r²SCAN, unlike the real metal; the moments lower that metal by about 40 meV per Y atom), tetragonal In and diamond Ge.", "Our list of phases has no other structure of this formula, so none was compared."], "caution": "Some of these results are doubtful; see the notes after them.", "structure": {"cell": {"a": 7.865, "c": 13.796}, "sites": [["Y", "4c", 0, 0, 0], ["Y", "16l", 0.1587, 0.6587, 0.1398], ["In", "4a", 0, 0, 0.25], ["Ge", "8h", 0.3537, 0.8537, 0]], "relaxed_in": "r²SCAN", "before_relaxation": {"source": "a calculated one from the Alexandria database", "space_group": "I4/mcm", "cell": {"a": 7.861, "c": 13.843}, "sites": [["Y", "4c", 0, 0, 0], ["Y", "16l", 0.1599, 0.6599, 0.1407], ["In", "4a", 0, 0, 0.25], ["Ge", "8h", 0.3564, 0.8564, 0]]}}, "values": {"formation_energy_eV_per_atom": -0.794, "energy_above_hull_meV_per_atom": 9, "cohesive_energy_eV_per_atom": 4.64, "band_gap_eV": 0.0, "states_at_fermi_level_per_eV_per_atom": 0.52, "unenhanced_sommerfeld_coefficient_mJ_per_K2_per_mol_of_atoms": 1.22, "density_g_per_cm3": 5.48, "volume_Å3_per_atom": 26.67, "magnetic_order": "ferromagnetic", "kind_of_order_is_decided_in_this_method": false, "net_moment_μB_per_formula_unit": 0.54, "dimensions_of_bonding": 3, "is_polar": false, "nearest_neighbours_Å": {"Y–Ge": 2.9, "Y–In": 3.33}, "neighbours": {"Y1": "4 Ge at 3.01 Å, 2 In at 3.45 Å and 8 Y at 3.53 Å", "Y2": "3 Ge (1 at 2.90 and 2 at 3.08 Å), 2 In at 3.33 Å and 4 Y (3 at 3.53 and 1 at 3.66 Å)", "In": "10 Y (8 at 3.33 and 2 at 3.45 Å)", "Ge": "8 Y (2 at 2.90, 2 at 3.01 and 4 at 3.08 Å)"}, "shortest_distances_of_other_pairs_Å": {"Ge–Ge": 3.26}, "lowest_mixture_of_other_formulas": [{"formula": "Y5Ge3", "space_group": "P6_3/mcm", "share_of_atoms": 0.667, "formation_energy_eV_per_atom": -0.927, "structure_is_from": "the Materials Project"}, {"formula": "Y3In2", "space_group": "I4/mcm", "share_of_atoms": 0.208, "formation_energy_eV_per_atom": -0.592, "structure_is_by_analogy": true}, {"formula": "Y2In", "space_group": "P6_3/mmc", "share_of_atoms": 0.125, "formation_energy_eV_per_atom": -0.495, "structure_is_from": "the Materials Project"}], "energy_above_that_mixture_meV_per_atom": 9}, "notes_on_the_results": {"notes": ["The relaxed crystal is itself among the listed phases, one from Alexandria.", "The magnetic order is undecided, since a rougher run with opposed spins, which are slight within the atomic spheres, ended near or below parallel spins and wasn't followed up. DFT often gives a metal weak moments that the real one lacks, so this one's may not be real."]}, "run_times": {"relaxation_and_ground_state": ["The learned potential PET-MAD, first guess at the structure, which DFT may not use (16 atoms): 16 s on 4 vCPUs (AMD EPYC).", "r²SCAN single point, 4 runs (16 atoms): from 17 s (5×5×5 k-mesh, light settings) to 26 s (200 k-points) on 4 vCPUs (AMD EPYC), summing to 92 s.", "r²SCAN single point, 8 runs (16 atoms, spin-polarised): from 13 s to 55 s (both of those: 5×5×5 k-mesh, light settings) on 16 vCPUs (AMD EPYC), summing to 3.9 min.", "r²SCAN relaxation, 2 runs (16 atoms, 5×5×5 k-mesh): 12 s (4 steps) and 37 s (spin-polarised, 5 steps) on 16 vCPUs (AMD EPYC).", "r²SCAN single point with band energies (16 atoms, 200 k-points, bands at 70 k-points, spin-polarised): 43 s on 16 vCPUs (AMD EPYC).", "Together these used 94 vCPU-minutes."]}}